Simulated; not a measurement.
{"formula": "Bi2Cu5B4O14", "space_group": "P-1", "property": "magnetic ground state among collinear orders", "method": {"name": "r²SCAN+U (U = 3 eV on Cu)", "program": "dft", "known_error": "It can choose the wrong order, or give one to a crystal that really has none, and on three antiferromagnets of divalent Cu in our tests, r²SCAN with a U made the strongest coupling 1.3 to 1.9 times the measured one. Its competing phases and elements may have used any of our builds. Put on one zero, their energies agreed within 0.13 meV per atom in nine of ten, but about one magnetic run in fifty ended in another state."}, "notes": ["The moments are spins alone, and a site's is that within a sphere whose radius is about 0.4 of its atom's shortest bond.", "A label such as Cu1 counts that element's sites, in the structure's order.", "The values with spin–orbit coupling rest on a further run, with no atom moved and the spins started along c. All the others leave it out.", "In our tests on ten oxides and oxychlorides of divalent Cu, the gap in r²SCAN with a U missed measured ones by 0.4 eV on average, and was from 1.0 too narrow to 0.4 too wide.", "Where Cu is beyond divalent, the gap and the moments can be false: r²SCAN with a U gave both to LaCuO₃, whose films are paramagnetic metals (Wang et al., arXiv:2504.07369, 2025)."], "caution": "Some of these results are doubtful; see the notes after them.", "values": {"magnetic_order": "ferrimagnetic", "kind_of_order_is_decided_in_this_method": false, "net_moment_μB_per_formula_unit": 1.0, "magnetisation_T": 0.039, "site_moments_μB": {"Cu1": -0.72, "Cu2": 0.69, "Cu3": -0.71, "Cu4": 0.7, "O1": -0.05, "O3": 0.16, "O7": 0.05}, "with_spin_orbit": {"sizes_of_spin_moments_μB": {"Cu": 0.7, "O": {"from": 0.0, "to": 0.16}}, "net_spin_moment_μB_per_formula_unit": 1.0}, "without_it_on_the_same_k_points": {"sizes_of_spin_moments_μB": {"Cu": 0.7, "O": {"from": 0.0, "to": 0.16}}, "net_spin_moment_μB_per_formula_unit": 1.0}, "list_of_orders": [{"order": "the ground state's order (spins opposed in none of the Cu2–Cu4 pairs at 2.77 Å, all of the Cu1–Cu4 pairs at 2.84 Å, all of the Cu3–Cu4 pairs at 3.28 Å and all of the Cu1–Cu4 pairs at 3.46 Å)", "energy_meV_per_magnetic_atom": -2.6}, {"order": "spins opposed in none of the Cu2–Cu4 pairs at 2.77 Å, none of the Cu1–Cu4 pairs at 2.84 Å, all of the Cu3–Cu4 pairs at 3.28 Å and none of the Cu1–Cu4 pairs at 3.46 Å", "energy_meV_per_magnetic_atom": -2.1}, {"order": "spins opposed in none of the Cu2–Cu4 pairs at 2.77 Å, all of the Cu1–Cu4 pairs at 2.84 Å, none of the Cu3–Cu4 pairs at 3.28 Å and all of the Cu1–Cu4 pairs at 3.46 Å", "energy_meV_per_magnetic_atom": 0.0}, {"order": "parallel spins", "energy_meV_per_magnetic_atom": 0}, {"order": "spins opposed in all of the Cu2–Cu4 pairs at 2.77 Å, all of the Cu1–Cu4 pairs at 2.84 Å, all of the Cu3–Cu4 pairs at 3.28 Å and none of the Cu1–Cu4 pairs at 3.46 Å", "energy_meV_per_magnetic_atom": 1.8}]}, "structure": {"cell": {"a": 3.502, "b": 9.113, "c": 10.142, "alpha": 68.22, "beta": 82.26, "gamma": 83.56}, "sites": [["Bi", "2i", 0.0105, 0.3553, 0.3264], ["Cu", "1a", 0, 0, 0], ["Cu", "1e", 0.5, 0.5, 0], ["Cu", "1f", 0.5, 0, 0.5], ["Cu", "2i", 0.4533, 0.8226, 0.8483], ["B", "2i", 0.0154, 0.8672, 0.3084], ["B", "2i", 0.3697, 0.7061, 0.1683], ["O", "2i", 0.0618, 0.1265, 0.5591], ["O", "2i", 0.0968, 0.0102, 0.8086], ["O", "2i", 0.1381, 0.3432, 0.1176], ["O", "2i", 0.2158, 0.7306, 0.2934], ["O", "2i", 0.3947, 0.8286, 0.0405], ["O", "2i", 0.446, 0.8029, 0.6652], ["O", "2i", 0.4905, 0.5543, 0.1776]], "relaxed_in": "r²SCAN+U (U = 3 eV on Cu)", "starting_structure": "a calculated one from the Materials Project"}, "ground_state": {"method": "r²SCAN+U", "program": "dft", "energy_above_hull_meV_per_atom": 13}, "notes_on_the_results": {"notes": ["By their coarse meshes of k-points, the list's energies can be several meV off.", "The magnetic order is undecided, since the lowest states are too close to rank with confidence. One of them has a net moment of 3.0 μB per formula unit, and the values are for another. Spins are parallel out to 2.76 Å, and opposed in all of the Cu1–Cu4 pairs at 2.85 Å and in all of the Cu3–Cu4 pairs at 3.28 Å.", "This is the lowest state found from 21 collinear starts. The list's distances and energies, per Cu, are from rougher runs with fewer k-points, on the structure relaxed from parallel spins. With the two compared states relaxed and with the full k-points, this state lies 3.0 meV per Cu below parallel spins. The list leaves out further states, from +0.1 up.", "The electrons with a U may settle in several states, and this is the lowest that a search found in this cell."]}}